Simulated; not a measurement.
{"property": "formation energy and charge levels of a defect in a 2D semiconductor or insulator", "host": "monolayer SnS₂ (1T)", "formula": "SnS2", "defect": "In on a site of Sn beside F on a site of S", "symbol": "In_Sn–F_S", "series": ["Atoms on a site of Sn, beside F on a site of S, in monolayer SnS₂, with what is put in changing", "Monolayers with In on the site of a cation beside F on the site of an anion, with the host changing"], "method": "Plane-wave PAW DFT in our DFT code, on a free-standing monolayer that repeats only in its plane, with no symmetry and no vibrations. r²SCAN+rVV10 made 67 rough relaxations in a cell of 36 sites at one k-point, from different sites, remade bonds, random moves and net spins, and from the lowest neutral shapes among 120 relaxations in a learned potential. The search had no starts from the learned potential PET-MAD. In 3,051 other cases its starts gave a neutral form over 0.1 eV (4% of a typical gap) below the other first starts' in 1.0%, and such a form of another defect in 2.4%. That test covered only neutral states. r²SCAN+rVV10 relaxed the lowest few at each charge in the main cell of 108 sites at Γ, and HSE06, which has no dispersion here, relaxed the lowest few of those, and each charge's shape at the next. r²SCAN+rVV10 also tried HSE06's lowest. rev-vdW-DF2 relaxed only r²SCAN+rVV10's lowest, or failing that HSE06's. Each of these three functionals has its own lattice, which is held. Forces were brought under 0.025 eV/Å. The charges from −2 to +2 were tried. The screened hybrid is a single point on HSE06's structure. It is r²SCAN with a share of exact exchange that follows the sheet's calculated screening, from 13% at short range to 100% at long range. Spin–orbit coupling is only in the values that name it, which are single points with any moment along the normal. Each listed charge's lowest state in the main cell was tested by our DFT code's search for lower electronic states. A charged cell is corrected to a lone defect by our own form of the dielectric-slab correction (after Komsa and others, Phys. Rev. X 4, 031044), with r²SCAN+rVV10's static polarisabilities and the far atoms' potentials.", "lab_check_and_known_error": "This kind missed its lab check for levels, sites and ionisation energies, and passed it for the type of doping. The levels were measured by tunnelling in Mo and W dichalcogenides on substrates, while these sheets are free, and are themselves uncertain by 0.1 to 0.35 eV. With spin–orbit shifts added, HSE06's one-electron levels missed 21 measured depths by 0.30 eV on average (14% of the gap, against a mark of 10%), mostly by being shallower, and ordered 87% of clearly different pairs rightly. Its charge transition levels missed 12 by 0.29 eV (15%), the screened hybrid's by 0.27 (14%), and both ordered only 55% rightly. HSE06 had the measured type of doping in 24 of 26 cases, and the site, shape or spin in 10 of 14, some of them measured on thicker crystals, and two hosts' ionisation energies missed by 3% on average. Before doubtful measurements were set aside those were 25 of 29, 10 of 15 and, for three hosts, 6%. No formation energy was checked against a measurement. In r²SCAN+rVV10, and mostly in Mo and W dichalcogenides, a cell about twice as large moved formation energies and levels by 0.02 eV on average (under 1% of the mean energy or gap), though a shallow carrier's can move by 0.2. In that functional VASP repeated 49 formation energies to 0.02 eV on average (0.7% of their mean size), and 99 levels to under 0.01 eV (0.3% of the gap). In 59 cases from across this kind, a search with three times the starts found an HSE06 state that was over 0.1 eV lower (4% of a typical gap) at 10 of 195 charges, by up to 0.85 eV, though at none in a Mo or W dichalcogenide.", "definitions": "A defect counts as named while its guests stay near their sites and no other atom leaves its own by most of a bond. Other defects of the same atoms, such as swaps, weren't searched in full. Charge transition levels are thermodynamic, between the lowest shapes and spins found at each charge, and include the weakly screened energy of charging a sheet in vacuum. Of the band gaps, only the screened hybrid's and G₀W₀'s have that energy too, so a level just beyond another method's edge (a negative depth) can be inside a free sheet's gap. The screened hybrid's depths can be a few tenths of an eV too large, as its gap is mostly wider than G₀W₀'s and lacks spin–orbit coupling. A substrate or a dielectric would narrow the gap, and make donors and acceptors shallower. A carrier spreads over the cell if its mean weight on the outer half of the atoms is over 60% of that on all. A charge that is only such a carrier isn't counted, and a method that doesn't hold a charge has no value for its levels. A defect that is positive at mid-gap acts as a donor, and one that is negative as an acceptor, while a neutral one may still be a deep trap. There two charges are given where a level lies within 0.1 eV, and a neutral defect's spread carrier counts as given up. The screening length is 2π times the in-plane polarisability. One-electron levels are Kohn–Sham eigenvalues above that method's valence band, aligned by the far atoms with no charge correction. They're among the ten bands on either side of the last filled one, less those that spread over the cell. Without spin or spin–orbit coupling each holds two electrons. HSE06's solid reservoirs have r²SCAN+rVV10's cells, which are scaled to its own minimum unless they hold layers, chains or molecules. In a limit that is rich in one of the host's elements, the monolayer sets the other's, and no further compound is considered. A method in which the monolayer is unstable against its elements has no such limits. Heights count from the bent sheet, and nearest atoms are in Å from the defect's middle, with z along the normal. Moments are Hirshfeld's. A small v is a vacancy.", "notes": ["At the charge +2, HSE06 didn't hold a further hole at the defect.", "At the charge -2, r²SCAN+rVV10 didn't hold a further electron at the defect.", "In the screened hybrid the charge +1 isn't listed as stable, since it's the lowest only at Fermi levels where the perfect sheet itself traps carriers, or within 0.05 eV of those."], "host_values": {"lattice_constants_Å": {"HSE06": [3.66], "r²SCAN+rVV10": [3.655], "rev-vdW-DF2": [3.683]}, "bonds_in_HSE06_Å": {"Sn–S": [2.56]}, "band_gap_eV": {"HSE06": 2.52, "screened hybrid": 3.58, "r²SCAN+rVV10": 1.95, "rev-vdW-DF2": 1.48, "r²SCAN+rVV10 with spin–orbit coupling": 1.96, "G₀W₀ from r²SCAN, on HSE06's structure": 3.38}, "valence_band_from_the_vacuum_eV": {"HSE06": -7.44, "screened hybrid": -8.03, "r²SCAN+rVV10": -7.11, "rev-vdW-DF2": -6.95, "r²SCAN+rVV10 with spin–orbit coupling": -7.11}, "static_screening_length_in_r²SCAN+rVV10_Å": 46.2, "carriers_trapped_by_the_perfect_sheet": {"about": "In the same cells and methods, the sheet with no defect was searched for a pair of holes or of electrons that traps itself, from joined atoms and broken bonds, and in HSE06 for a single carrier, from a few distortions. A positive depth means that they are lower trapped than in the band, and a negative one that the state is metastable. No barrier to trapping was calculated, and none of this was checked against a measurement.", "states": [{"carriers": "two holes", "structure_in_HSE06": "Of the host's atoms, these have drawn together: S–S from 3.66 to 2.11 Å. Of the host's atoms, these have drawn apart: S–Sn from 2.56 to 3.73 Å and S–Sn from 2.56 to 3.74 Å. The sheet bends by 0.2 Å across the cell.", "transition": "(+2/0)", "above_the_valence_band_eV": {"HSE06": 0.08, "screened hybrid": 0.51, "r²SCAN+rVV10": -0.37}}]}, "formation_energy_eV_per_formula_unit": {"HSE06": -1.36, "r²SCAN+rVV10": -1.38, "rev-vdW-DF2": -1.11}}, "formation_energy_when_neutral_eV": {"from solid In (I4/mmm), F₂ gas, α-Sn and α-S": {"HSE06": -2.98, "r²SCAN+rVV10": -3.16, "rev-vdW-DF2": -2.87}, "on the two limits": "They are lower bounds, since a guest's own compounds with the host's elements may form first, which can raise them by several eV.", "Sn-rich, with In from solid In (I4/mmm) and F from F₂ gas": {"HSE06": -3.66, "r²SCAN+rVV10": -3.85, "rev-vdW-DF2": -3.42}, "S-rich, with In from solid In (I4/mmm) and F from F₂ gas": {"HSE06": -4.34, "r²SCAN+rVV10": -4.54, "rev-vdW-DF2": -3.98}}, "energy_to_part_it_into_its_two_neutral_defects_eV": {"HSE06": 2.41, "r²SCAN+rVV10": 2.0, "rev-vdW-DF2": 1.54}, "charge_with_the_Fermi_level_at_mid_gap": {"HSE06": "0", "screened hybrid": "0", "r²SCAN+rVV10": "0", "rev-vdW-DF2": "0"}, "charges_stable_within_the_gap": {"HSE06": [0], "screened hybrid": [0, -1]}, "charge_transition_levels": [{"transition": "(+1/0)", "from_the_vacuum_eV": {"HSE06": -7.56, "screened hybrid": -7.65, "r²SCAN+rVV10": -7.32, "r²SCAN+rVV10 with spin–orbit coupling": -7.32}, "above_the_valence_band_eV": {"HSE06": -0.12, "screened hybrid": 0.37, "r²SCAN+rVV10": -0.21, "r²SCAN+rVV10 with spin–orbit coupling": -0.21}, "below_the_conduction_band_eV": {"HSE06": 2.64, "screened hybrid": 3.21, "r²SCAN+rVV10": 2.16, "r²SCAN+rVV10 with spin–orbit coupling": 2.16}, "notes_on_the_results": {"caution": ["In HSE06 and the screened hybrid the perfect sheet's own level for trapped holes is deeper than this one or within 0.2 eV of it, so in this step the defect holds them little better, if at all."]}}, {"transition": "(0/-1)", "from_the_vacuum_eV": {"HSE06": -4.6, "screened hybrid": -4.64}, "above_the_valence_band_eV": {"HSE06": 2.85, "screened hybrid": 3.39}, "below_the_conduction_band_eV": {"HSE06": -0.32, "screened hybrid": 0.2}}], "agreement_of_the_methods": "HSE06, r²SCAN+rVV10 and rev-vdW-DF2 agree on the sign of the formation energy from the elements, and span 0.29 eV, or 9% of the largest. HSE06, screened hybrid, r²SCAN+rVV10 and rev-vdW-DF2 agree on its charge at mid-gap. From the vacuum, the 3 functionals' (+1/0) levels span 0.33 eV, or 13% of HSE06's gap. From the vacuum, the 2 functionals' (0/-1) levels span 0.04 eV, or 2% of HSE06's gap.", "states": [{"charge": 1, "method": "HSE06", "net_spin_μB": 1, "structure": "One In lies 0.32 Å along the normal and 0.12 Å sideways from a site of Sn, with 5 S at 2.52 (×3) and 2.62 (×2) Å. One F lies 0.60 Å inwards and 0.26 Å sideways from a site of S, with 2 Sn at 2.24 Å. The two sites are 2.57 Å apart. The sheet bends by 0.1 Å across the cell. The In and the F are 2.76 Å apart.", "largest_moments_μB": ["S 0.26", "S 0.26", "S 0.08", "S 0.08"], "Bader_charges_e": ["In +1.41", "F -0.81"], "one_electron_levels_in_the_gap_eV": {"HSE06": ["0.38: down, empty, 92% on S, 5% on Sn"], "r²SCAN+rVV10 with spin–orbit coupling": ["0.09: empty"]}, "charge_correction_eV": 0.59, "nearest_atoms": ["In 0.00 -1.25 -0.46", "F 0.00 1.25 0.71", "Sn 1.84 2.10 -0.24", "Sn -1.84 2.10 -0.24", "S 1.73 -2.17 1.28", "S -1.73 -2.17 1.28", "S 1.87 -0.02 -1.61", "S 0.00 -3.43 -1.70", "S -1.87 -0.02 -1.61", "S 0.00 3.15 -1.63", "S 1.79 4.09 1.32", "S -1.79 4.09 1.32", "S -3.52 1.00 1.33", "S 3.52 1.00 1.33", "Sn 1.81 -4.34 -0.15", "Sn -1.81 -4.34 -0.15", "Sn 3.64 -1.12 -0.10", "Sn -3.64 -1.12 -0.10"]}, {"charge": 0, "method": "HSE06", "net_spin_μB": 0, "structure": "One In lies 0.19 Å along the normal and 0.12 Å sideways from a site of Sn, with 5 S at 2.54, 2.56 (×2) and 2.59 (×2) Å. One F lies 0.58 Å inwards and 0.27 Å sideways from a site of S, with 2 Sn at 2.25 Å. The two sites are 2.56 Å apart. The In and the F are 2.70 Å apart.", "Bader_charges_e": ["In +1.47", "F -0.81"], "one_electron_levels_in_the_gap_eV": {"HSE06": ["0.09: filled, 92% on S, 5% on Sn"], "r²SCAN+rVV10 with spin–orbit coupling": ["0.11 (×2): filled"]}, "nearest_atoms": ["In 0.00 -1.25 -0.28", "F 0.00 1.25 0.75", "Sn 1.85 2.07 -0.24", "Sn -1.85 2.07 -0.24", "S -1.81 -2.16 1.34", "S 1.81 -2.16 1.34", "S 0.00 -3.41 -1.61", "S 1.86 -0.03 -1.57", "S -1.86 -0.03 -1.57", "S 0.00 3.14 -1.62", "S 1.79 4.08 1.32", "S -1.79 4.08 1.31", "S 3.55 1.01 1.35", "S -3.55 1.01 1.35", "Sn 1.82 -4.30 -0.06", "Sn -1.82 -4.30 -0.06", "Sn 3.63 -1.13 -0.06", "Sn -3.63 -1.13 -0.06"]}, {"charge": -1, "method": "HSE06", "net_spin_μB": 1, "structure": "One In lies 0.15 Å along the normal and 0.05 Å sideways from a site of Sn, with 5 S at 2.55, 2.59 (×3) and 2.63 Å. One F lies 0.53 Å inwards and 0.37 Å sideways from a site of S, with 1 Sn at 2.12 Å. From it, that site's other neighbours are 1 Sn at 2.71 Å. The two sites are 2.57 Å apart. The In and the F are 2.39 Å apart.", "largest_moments_μB": ["Sn 0.25", "S 0.12", "S 0.12", "S 0.11", "S 0.10"], "Bader_charges_e": ["In +1.51", "F -0.81"], "one_electron_levels_in_the_gap_eV": {"HSE06": ["0.15: up, filled, 92% on S, 5% on Sn", "2.00: up, filled, 63% on S, 33% on Sn", "0.12: down, filled, 92% on S, 7% on Sn", "0.16: down, filled, 92% on S, 5% on Sn"]}, "charge_correction_eV": 0.59, "nearest_atoms": ["In -0.17 -1.06 -0.25", "F 0.17 1.06 0.81", "Sn 1.67 2.12 -0.24", "S -2.00 -2.05 1.37", "S 1.65 -2.05 1.31", "S -2.08 0.00 -1.57", "S -0.20 -3.28 -1.59", "S 1.72 0.05 -1.65", "Sn -2.10 2.17 -0.16", "S -0.14 3.24 -1.58", "S 3.42 1.09 1.32", "S 1.62 4.15 1.35", "Sn 1.62 -4.18 -0.08", "Sn -2.01 -4.16 -0.05", "Sn 3.45 -1.03 -0.13", "Sn -3.83 -1.02 -0.04", "S -2.03 4.33 1.43", "S -3.92 1.06 1.44"]}], "run_times": ["r²SCAN+rVV10 single point in our DFT code (36 atoms): 12 s on 4 vCPUs (AMD EPYC).", "r²SCAN+rVV10 rough relaxations of the search, up to eight in turn, in our DFT code, 16 runs (36 atoms): 31 to 866 s each on 4 vCPUs (AMD EPYC 9755).", "relaxations with a learned potential, and not DFT (36 atoms): 6 s on one shared H100.", "r²SCAN+rVV10 single point in our DFT code, 4 runs (108 atoms): 35 to 174 s each on 16 vCPUs (AMD EPYC, AMD EPYC 9755).", "r²SCAN+rVV10 relaxation in our DFT code, 7 runs (108 atoms): 170 to 703 s each on 16 vCPUs (AMD EPYC 9755, Intel Xeon Platinum 8488C).", "HSE06 single point in our DFT code (108 atoms): 15 s on one H200.", "HSE06 relaxation in our DFT code, 8 runs (108 atoms): 15 to 30 s each on one H100.", "HSE06 search for a lower electronic state in our DFT code, 3 runs (108 atoms): 39 to 53 s each on one H100.", "r²SCAN+rVV10 search for a lower electronic state in our DFT code, 2 runs (108 atoms): 297 to 423 s each on 16 vCPUs (AMD EPYC 9755).", "screened hybrid single point in our DFT code (108 atoms): 28 s on one H200.", "screened hybrid single point with a search for a lower electronic state in our DFT code, 3 runs (108 atoms): 44 to 140 s each on one H100.", "rev-vdW-DF2 single point in our DFT code (108 atoms): 37 s on 16 vCPUs (AMD EPYC).", "rev-vdW-DF2 relaxation with a search for a lower electronic state in our DFT code, 3 runs (108 atoms): 226 to 603 s each on 16 vCPUs (AMD EPYC 9755).", "r²SCAN+rVV10 spin–orbit single point in our DFT code (108 atoms): 14 s on one H200.", "r²SCAN+rVV10 spin–orbit single point with a search for a lower electronic state in our DFT code, 2 runs (108 atoms): 20 to 31 s each on one H100."]}